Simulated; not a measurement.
{"formula": "LaScO3", "space_group": "P6_3/mmc", "property": "band gap", "method": {"name": "HSE06, without phonons or spin–orbit coupling, but for the values that name the coupling", "program": "dft"}, "notes": ["HSE06's band edges were sought on its k-mesh, at points where the ground state's bands lie at or near their edges, and where its own levels pointed to a narrower gap. So a place that symmetry doesn't fix is usually taken from those bands, and is only rough.", "Coordinates of k are in the reciprocal axes of the conventional cell."], "structure": {"cell": {"a": 3.759, "c": 12.324}, "sites": [["La", "2a", 0, 0, 0], ["Sc", "2c", "1/3", "2/3", 0.25], ["O", "2b", 0, 0, 0.25], ["O", "4f", "1/3", "2/3", 0.0859]], "relaxed_in": "r²SCAN", "starting_structure": "a calculated one from the Alexandria database"}, "values": {"band_gap_eV": 4.91, "gap_type": "indirect", "valence_top_at": "near k = (0.18, 0.18, 0)", "conduction_bottom_at": "K", "least_direct_gap_eV": 5.01, "least_direct_gap_at": "K", "band_gap_with_spin_orbit_eV": 4.9}, "measured": ["Measured on LaScO3 (Pnma): band gap 6.0 eV (onset of optical conductivity)."], "ground_state": {"method": "r²SCAN", "program": "dft", "energy_above_hull_meV_per_atom": 105, "band_gap_eV": 3.73, "magnetic_order": "none"}, "notes_on_the_results": {"notes": ["The gap with spin–orbit coupling is HSE06's, less the 0.01 eV that the coupling takes from the gap in r²SCAN on this structure.", "The remaining notes are on the crystal's structure and ground state.", "The crystal lies 105 meV per atom above another structure of this formula, a measured one (COD 1532823) in space group Pnma."], "on_the_method": {"known_error": "In our tests on crystals other than halides to which it gave 4 to 6 eV, HSE06 missed 14 measured band gaps by 0.4 eV on average, nearly always too narrow, and 28 edges of absorption by as much, either way."}}, "run_times": {"this_property": ["HSE06 single point with band energies (10 atoms, 50 k-points, bands at 6 k-points): 13 s on 16 vCPUs (AMD EPYC).", "r²SCAN+SOC single point with band energies (10 atoms, 72 k-points, with a search for the band edges over many further k-points): 11 s on 16 vCPUs (AMD EPYC).", "Together these used 6.4 vCPU-minutes.", "Of these, the runs added for a study of the band edges with spin–orbit coupling (methods run: r²SCAN+SOC) used 2.9 vCPU-minutes.", "A calculation may also rest on runs that weren't added for it."]}}